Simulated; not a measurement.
{"material": "amorphous SiO₂/largely crystalline HfO₂ with an oxide layer of 75% Ti and 25% Bi", "family": "dipole layers between amorphous silica and largely crystalline hafnia", "design": {"dopant": "Ti", "codopant": "Bi", "share": 25}, "added_cations_1e14_per_cm2": {"Bi": 1.81, "Ti": 5.44}, "method": "Learned potentials made this structure. NEP89 quenched the two films, and PET-MAD relaxed them, and then, with every mass set to 25 u, melted the middle of the stack at 5000 K, held it at 3200 K for 4.5 ps, cooled it to 1400 K in 9 ps and then to 100 K, and relaxed it. r²SCAN at 500 eV (PAW, Γ point, dipole correction) then relaxed it for up to 12 steps, towards 0.12 eV/Å. Atoms tagged 0 stayed where the potentials put them, and those tagged 2 moved as one body. The undoped stacks' and crystalline oxides' values were calculated beforehand in the DFT code, with the same PAW files. A threshold shift is the vacuum step of a blank, which is the same stack with a layer of HfO₂, less this stack's.", "check_against_measurements": "This method missed its check: for six elements, differences between mean shifts were 0.32 V off, where 0.25 was allowed and predicting no change gives 0.44. That supports a large change's direction, and not its size. The other quantities are unchecked. No measured shift was compared for Bi. Measured with Ti alone, in other stacks: about +0.25 V for 1 nm of its oxide (Maeng et al., Applied Physics Letters 96, 082905, 2010).", "limits": "There is no silicon channel, gate metal or fixed charge, and the layer was put at the interface by hand. The potentials have no explicit long-range electrostatics. PET-MAD's energies favour large dipoles more than r²SCAN's do, so it probably exaggerates differences between layers. The slab's free faces can set its gap. The melt's height is fixed by an assumed volume for each oxide, which the added thickness mostly repeats.", "note": "This is one small glass. Its step scatters from glass to glass by 0.6 to 1.2 V, depending on the layer, so only the mean of many is a prediction. A state's shares are as the DFT code divides it among the atoms, and another division would give other shares.", "zero_of_the_shifts": "The blank only adds HfO₂ to HfO₂, which should shift nothing, yet its vacuum step lies 0.26 ± 0.05 V from that of the stack with no layer, for an unknown cause. So the zero of these shifts is unsure by about that much, and those from the blank were mostly more negative than the measured ones.", "threshold_shift_of_all_cells_V": {"mean": -0.28, "standard_error": 0.057, "cells": 126, "mean_from_the_stack_with_no_layer": -0.018}, "r2SCAN": {"vacuum_step_hafnia_less_silica_eV": -2.705, "slab_gap_eV": 1.967, "highest_filled_state_shares": {"O": 0.95, "Si": 0.05, "Hf": 0.0, "Ti": 0.0, "Bi": 0.0}, "lowest_empty_state_shares": {"O": 0.19, "Si": 0.0, "Hf": 0.02, "Ti": 0.78, "Bi": 0.0}, "threshold_shift_V": 1.707, "largest_force_left_eV_per_angstrom": 0.099, "dopants": {"Bi": {"effective_coordination_number": 2.95, "oxygen_bond_angstrom": 2.103, "share_of_its_oxygens_on_Si": 0.17, "share_of_its_oxygens_on_Hf": 0.33}, "Ti": {"effective_coordination_number": 4.28, "oxygen_bond_angstrom": 1.866, "share_of_its_oxygens_on_Si": 0.21, "share_of_its_oxygens_on_Hf": 0.42}}, "Si_O_Si_bridges": 46, "oxygens_on_one_Si": 5, "O_O_bonds": 0}, "structure_from_the_learned_potentials": {"cell_angstrom": [10.5, 10.5, 29.0], "elements": "O O Si Si Si Si O Si O O O Si O O O O O O O O Si Si Si Si O O O O O O O Si O O O O O O Si O Si O O O Si Si Si Si O O Si Si Si O O O Si O O O O O O Si Si Si O O O O O O Hf O O O Hf O Hf O O Hf Hf O Hf O O O O Hf O Hf Hf O O O O O O O O O O O O O O O O Hf O O Hf Hf O Hf O O O O Hf Hf Hf O Hf Hf Hf Hf O O O O O O Hf O O O O Hf Hf O O Hf O O Ti O Ti O O Bi O O O O O Bi Ti Ti O O O Ti O O Ti", "tags": "01000011111001110101001001000010001001101101101111101111101100010011000011211122222122212221112211222121211111121222211212121221121122211211212111111111111111111111111", "positions_angstrom": [[1.488, 1.186, 6.887], [3.737, 1.249, 10.175], [5.208, 3.607, 6.231], [2.001, 6.512, 8.452], [0.108, 1.765, 7.581], [2.524, 10.424, 6.661], [9.364, 1.478, 11.398], [8.102, 0.633, 11.97], [2.805, 3.376, 11.175], [3.034, 1.659, 13.053], [6.802, 1.574, 12.22], [10.142, 4.735, 7.881], [2.964, 9.984, 8.18], [9.279, 7.845, 10.149], [4.741, 9.427, 10.019], [8.609, 10.486, 13.383], [0.076, 7.246, 5.087], [1.885, 9.625, 13.998], [6.92, 10.474, 6.099], [5.969, 8.026, 11.964], [5.449, 0.636, 6.433], [6.545, 5.991, 6.372], [3.949, 4.51, 11.356], [3.738, 6.014, 6.096], [5.057, 3.62, 7.847], [6.79, 3.91, 9.748], [7.717, 6.801, 5.616], [5.443, 2.107, 5.754], [2.614, 6.814, 5.263], [1.752, 9.341, 5.729], [2.264, 7.098, 9.897], [5.653, 4.68, 8.91], [9.348, 0.839, 7.072], [1.266, 7.563, 7.456], [7.207, 6.078, 10.784], [9.539, 5.99, 7.06], [3.376, 6.123, 7.681], [3.28, 8.262, 11.946], [8.177, 4.711, 10.424], [9.103, 8.836, 6.202], [4.718, 8.951, 11.563], [0.308, 1.984, 9.16], [10.342, 3.314, 7.101], [10.148, 10.126, 9.716], [6.717, 3.182, 12.493], [9.23, 7.217, 6.016], [2.798, 1.783, 11.409], [7.031, 6.816, 12.196], [4.47, 5.109, 9.952], [9.032, 4.418, 9.012], [0.052, 1.02, 10.412], [4.172, 0.146, 9.058], [2.3, 7.052, 11.505], [8.01, 3.836, 11.857], [9.632, 5.437, 11.089], [0.76, 7.272, 12.014], [9.716, 6.966, 11.473], [7.96, 9.428, 8.296], [1.408, 0.982, 11.263], [7.783, 9.979, 10.87], [6.523, 4.466, 5.805], [3.907, 4.44, 5.668], [3.986, 0.092, 5.913], [8.742, 9.301, 9.729], [1.427, 7.761, 5.839], [8.323, 10.082, 6.87], [5.214, 3.821, 12.184], [3.1, 5.725, 12.069], [5.176, 6.732, 5.906], [1.083, 5.178, 8.492], [6.45, 5.825, 8.023], [5.37, 0.556, 8.053], [7.505, 1.754, 19.78], [2.238, 2.876, 19.976], [7.496, 4.208, 22.09], [0.499, 8.658, 18.418], [5.776, 9.631, 18.65], [9.239, 5.631, 20.249], [7.496, 7.988, 23.469], [0.501, 6.742, 21.888], [3.996, 4.213, 22.1], [5.746, 5.324, 22.374], [3.994, 7.991, 23.475], [4.485, 9.082, 15.111], [5.746, 0.08, 22.382], [0.496, 4.212, 22.1], [9.246, 1.442, 23.862], [7.44, 0.365, 18.325], [2.245, 1.447, 23.87], [3.996, 2.743, 23.493], [5.746, 1.444, 23.86], [0.491, 7.065, 19.759], [7.463, 7.017, 19.735], [2.108, 0.366, 20.158], [2.246, 9.14, 23.906], [2.246, 3.892, 23.913], [3.925, 5.647, 18.156], [0.283, 0.836, 17.937], [9.242, 3.888, 23.911], [0.499, 9.466, 22.09], [3.988, 1.494, 21.907], [5.707, 8.15, 20.008], [2.244, 6.697, 23.853], [0.431, 3.269, 18.367], [7.494, 1.49, 21.904], [5.798, 2.89, 19.943], [9.19, 2.931, 20.062], [5.775, 0.365, 20.274], [0.975, 1.396, 15.174], [5.741, 4.316, 18.424], [3.872, 1.242, 15.361], [3.984, 6.742, 21.889], [9.173, 9.589, 18.424], [0.498, 7.99, 23.474], [5.748, 9.136, 23.901], [2.246, 0.086, 22.387], [7.496, 9.462, 22.083], [2.355, 8.094, 19.945], [8.55, 7.375, 12.607], [3.994, 9.467, 22.09], [2.346, 9.591, 18.562], [0.496, 2.743, 23.494], [4.016, 1.799, 19.78], [9.247, 6.692, 23.842], [0.446, 1.77, 19.826], [9.246, 5.323, 22.374], [2.246, 5.33, 22.378], [4.011, 6.905, 19.751], [4.075, 8.328, 18.013], [5.749, 3.889, 23.912], [7.433, 8.425, 18.11], [9.168, 8.126, 19.919], [5.744, 6.695, 23.84], [0.498, 1.494, 21.907], [7.496, 2.741, 23.49], [2.275, 5.573, 20.189], [9.316, 0.339, 20.148], [9.245, 9.133, 23.9], [2.021, 9.584, 16.558], [9.201, 4.433, 18.635], [9.247, 0.08, 22.383], [3.896, 4.068, 14.568], [7.494, 6.736, 21.886], [2.289, 4.318, 18.499], [7.527, 5.609, 18.291], [4.005, 3.171, 18.25], [5.542, 4.926, 14.709], [1.911, 3.41, 16.391], [2.907, 2.577, 14.811], [7.228, 1.096, 15.73], [5.216, 6.385, 15.706], [7.667, 9.643, 14.984], [4.065, 0.339, 18.382], [4.731, 10.196, 12.618], [9.317, 3.214, 16.211], [6.065, 4.034, 16.371], [6.868, 3.377, 14.159], [3.524, 7.485, 16.021], [0.38, 2.368, 16.649], [0.816, 10.06, 15.368], [9.531, 9.621, 16.097], [5.703, 5.594, 20.156], [0.445, 5.717, 18.263], [3.642, 10.324, 14.06], [6.428, 5.936, 13.423], [7.549, 3.067, 18.096], [7.463, 2.814, 15.931]]}, "structure_after_r2SCAN": {"cell_angstrom": [10.5, 10.5, 29.0], "elements": "O O Si Si Si Si O Si O O O Si O O O O O O O O Si Si Si Si O O O O O O O Si O O O O O O Si O Si O O O Si Si Si Si O O Si Si Si O O O Si O O O O O O Si Si Si O O O O O O Hf O O O Hf O Hf O O Hf Hf O Hf O O O O Hf O Hf Hf O O O O O O O O O O O O O O O O Hf O O Hf Hf O Hf O O O O Hf Hf Hf O Hf Hf Hf Hf O O O O O O Hf O O O O Hf Hf O O Hf O O Ti O Ti O O Bi O O O O O Bi Ti Ti O O O Ti O O Ti", "tags": "01000011111001110101001001000010001001101101101111101111101100010011000011211122222122212221112211222121211111121222211212121221121122211211212111111111111111111111111", "positions_angstrom": [[1.488, 1.186, 6.887], [3.73, 1.281, 10.141], [5.208, 3.607, 6.231], [2.001, 6.512, 8.452], [0.108, 1.765, 7.581], [2.524, 10.424, 6.661], [9.322, 1.569, 11.292], [8.069, 0.719, 11.853], [2.727, 3.42, 11.053], [2.967, 1.719, 12.945], [6.739, 1.636, 12.017], [10.142, 4.735, 7.881], [2.964, 9.984, 8.18], [9.306, 7.879, 10.155], [4.734, 9.45, 10.043], [8.567, 10.611, 13.287], [0.076, 7.246, 5.087], [1.74, 9.719, 13.746], [6.92, 10.474, 6.099], [5.999, 8.108, 11.993], [5.449, 0.636, 6.433], [6.545, 5.991, 6.372], [3.861, 4.551, 11.274], [3.738, 6.014, 6.096], [5.057, 3.62, 7.847], [6.762, 3.936, 9.812], [7.717, 6.801, 5.616], [5.443, 2.107, 5.754], [2.614, 6.814, 5.263], [1.752, 9.341, 5.729], [2.246, 7.141, 9.888], [5.653, 4.68, 8.91], [9.348, 0.839, 7.072], [1.266, 7.563, 7.456], [7.236, 6.154, 10.74], [9.539, 5.99, 7.06], [3.376, 6.123, 7.681], [3.303, 8.269, 11.969], [8.201, 4.769, 10.426], [9.103, 8.836, 6.202], [4.72, 8.999, 11.586], [0.335, 2.023, 9.145], [10.342, 3.314, 7.101], [10.142, 10.156, 9.684], [6.642, 3.233, 12.324], [9.23, 7.217, 6.016], [2.742, 1.829, 11.307], [7.035, 6.862, 12.163], [4.453, 5.154, 9.914], [9.028, 4.443, 9.028], [0.032, 1.053, 10.367], [4.172, 0.146, 9.058], [2.286, 7.104, 11.487], [7.998, 3.91, 11.861], [9.651, 5.48, 11.116], [0.762, 7.331, 12.035], [9.726, 7.013, 11.48], [7.96, 9.428, 8.296], [1.377, 0.985, 11.223], [7.777, 10.001, 10.828], [6.523, 4.466, 5.805], [3.907, 4.44, 5.668], [3.986, 0.092, 5.913], [8.749, 9.318, 9.708], [1.427, 7.761, 5.839], [8.323, 10.082, 6.87], [5.115, 3.891, 12.144], [3.046, 5.751, 12.029], [5.176, 6.732, 5.906], [1.083, 5.178, 8.492], [6.45, 5.825, 8.023], [5.37, 0.556, 8.053], [7.121, 1.675, 19.455], [1.871, 2.809, 19.667], [7.1, 4.145, 21.753], [0.122, 8.611, 18.112], [5.391, 9.561, 18.292], [8.852, 5.575, 19.914], [7.101, 7.926, 23.132], [0.106, 6.68, 21.551], [3.601, 4.151, 21.763], [5.351, 5.262, 22.037], [3.599, 7.929, 23.138], [4.256, 9.166, 15.09], [5.351, 0.018, 22.045], [0.101, 4.15, 21.763], [8.85, 1.38, 23.525], [7.054, 0.293, 18.0], [1.85, 1.385, 23.532], [3.6, 2.681, 23.156], [5.351, 1.382, 23.523], [0.094, 7.007, 19.423], [7.08, 6.958, 19.385], [1.71, 0.303, 19.83], [1.851, 9.078, 23.569], [1.85, 3.83, 23.576], [3.55, 5.587, 17.83], [-0.146, 0.842, 17.606], [8.847, 3.826, 23.574], [0.103, 9.404, 21.753], [3.593, 1.432, 21.57], [5.322, 8.089, 19.657], [1.849, 6.635, 23.516], [0.078, 3.239, 18.09], [7.099, 1.428, 21.567], [5.41, 2.819, 19.642], [8.798, 2.876, 19.729], [5.392, 0.288, 19.935], [0.646, 1.416, 14.891], [5.348, 4.252, 18.131], [3.58, 1.325, 15.294], [3.589, 6.68, 21.552], [8.792, 9.524, 18.072], [0.102, 7.928, 23.137], [5.353, 9.073, 23.564], [1.851, 0.023, 22.05], [7.101, 9.4, 21.746], [1.965, 8.03, 19.649], [8.547, 7.424, 12.608], [3.599, 9.405, 21.753], [1.962, 9.516, 18.262], [0.1, 2.68, 23.157], [3.635, 1.727, 19.448], [8.852, 6.63, 23.504], [0.056, 1.722, 19.502], [8.851, 5.261, 22.036], [1.85, 5.268, 22.041], [3.619, 6.848, 19.424], [3.655, 8.243, 17.714], [5.354, 3.827, 23.575], [7.055, 8.353, 17.757], [8.773, 8.069, 19.579], [5.349, 6.633, 23.503], [0.102, 1.432, 21.57], [7.1, 2.678, 23.153], [1.888, 5.514, 19.867], [8.929, 0.282, 19.819], [8.849, 9.071, 23.562], [1.613, 9.602, 16.263], [8.822, 4.369, 18.291], [8.852, 0.017, 22.046], [3.61, 4.127, 14.372], [7.099, 6.674, 21.549], [1.923, 4.258, 18.191], [7.138, 5.537, 17.968], [3.629, 3.099, 17.931], [5.314, 4.914, 14.449], [1.547, 3.433, 16.127], [2.646, 2.647, 14.644], [6.922, 1.053, 15.46], [4.939, 6.388, 15.424], [7.401, 9.622, 14.667], [3.675, 0.26, 18.072], [4.705, 10.25, 12.635], [8.958, 3.271, 16.025], [5.701, 3.997, 16.1], [6.694, 3.376, 13.994], [3.236, 7.461, 15.691], [0.013, 2.367, 16.36], [0.493, 10.082, 15.006], [9.208, 9.558, 15.829], [5.31, 5.534, 19.837], [0.048, 5.674, 17.933], [3.471, 10.414, 13.981], [6.413, 5.946, 13.335], [7.145, 2.991, 17.804], [7.127, 2.766, 15.732]]}, "run_times": ["melt and quench of 2 cells with the learned potential PET-MAD, 64 runs (167 atoms): 2,158 to 6,281 s each on 4 vCPUs (AMD EPYC, Intel Xeon).", "r²SCAN relaxation, 128 runs (167 atoms): 103 to 1,185 s each on 16 vCPUs (AMD EPYC, Intel Xeon).", "HSE06 single point, 4 runs (167 atoms): 488 to 725 s each on 16 vCPUs (AMD EPYC, Intel Xeon)."]}